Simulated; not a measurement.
{"formula": "Mg3HgS4", "space_group": "P-43m", "property": "point defect", "of": {"defect": "F on S's site"}, "method": {"name": "r²SCAN supercell at one k-point, searched from several starting structures in PBEsol, corrected for its size, and set against HSE06's band edges", "program": "VASP 6.6.1, with our DFT code for the band edges and the permittivity, and pydefect 0.10.1 for the correction"}, "notes": ["Charges from +1 to −1 were calculated, in a supercell of 48 atoms whose images lie 9.9 Å apart. There, at one mean-value k-point, away from Γ, VASP relaxed twelve defect structures with PBEsol, and then, with r²SCAN, the best at each charge that the defect held. A relaxation stops, often at its first step in the second functional, once it is predicted to gain under 4 meV more in the first or 8 meV in the second, and that gain is counted. One that runs out of steps may have up to 50 meV left. The size correction (after Kumagai and Oba) uses a static permittivity of 8.5.", "The remaining notes are on the crystal's structure and ground state.", "The gap in r²SCAN is typically 20 to 30% too narrow, by our tests."], "caution": "Some of these results are doubtful; see the notes after them.", "structure": {"cell": {"a": 5.724}, "sites": [["Mg", "3c", 0, 0.5, 0.5], ["Hg", "1a", 0, 0, 0], ["S", "4e", 0.2587, 0.2587, 0.2587]], "relaxed_in": "r²SCAN", "starting_structure": "a calculated one, made by putting other elements into a structure from the Materials Project or the Crystallography Open Database and relaxing it with the learned potential PET-OMat"}, "values": {"host_band_gap_eV": 2.98, "stable_charges": [1, -1], "transition_levels": [{"charges": "+1/-1", "above_valence_band_eV": 2.25, "below_conduction_band_eV": 0.73}], "formation_energy_with_fermi_level_at_valence_band_top_eV": {"+1": -0.25, "0": 2.3, "-1": 4.25}, "formation_energy_with_fermi_level_in_mid_gap_eV": 1.24, "growth_for_these_energies": {"favours_the_defect": "most", "chemical_potentials_from_elements_at_0_K_eV": {"F": -4.32, "S": -0.48}, "in_equilibrium_with": ["the phases into which the crystal would decompose, in its place", "elemental Hg", "solid HgS from the Materials Project", "solid MgS from the Materials Project", "solid MgF₂ from the Materials Project"]}, "capture_of_a_carrier": {"charge_before": -1, "captures": "hole", "zero_phonon_line_eV": 1.95, "relaxation_energy_eV": 0.95, "mean_phonon_energy_meV": 21, "huang_rhys_factor": null, "classical_barrier_to_nonradiative_capture_eV": 0.27, "emission_peak_if_radiative_eV": 1.0, "emission_width_at_300_K_eV": 0.54}}, "ground_state": {"method": "r²SCAN", "program": "our DFT code", "energy_above_hull_meV_per_atom": 34, "magnetic_order": "none"}, "notes_on_the_results": {"notes": ["Aligned by the mean electrostatic potential, HSE06's valence-band top lies 0.41 eV below r²SCAN's, and its conduction-band bottom 0.17 eV above r²SCAN's, whose gap is 2.40 eV with the supercell's settings. These values leave out spin–orbit coupling, which narrows the ground state's gap by 0.02 eV. Unless it is said below, a deep level stays put while those edges move, so its depth changes by that edge's shift.", "The level (+1/−1) takes more than one electron at once (negative U), and there the charge 0 lies 0.29 eV higher.", "At a charge of +1, it has 3 Mg at 2.15 Å, where S had 3 Mg at 2.45 Å and 1 Hg at 2.57 Å (of which 1 Hg is now 3.75 Å away), and lies 0.5 Å off the site. At a charge of −1, it has 2 Mg at 1.89 Å, where S had 3 Mg at 2.45 Å and 1 Hg at 2.57 Å (of which 1 Mg is now 3.55 Å away and 1 Hg is now 2.98 Å away), and lies 1.4 Å off the site, and one Hg atom has moved 1.2 Å towards the defect's site.", "These energies put the crystal 34 meV per atom above its competing phases of other formulas, so it is taken as level with them, which narrows the chemical potentials' range or fixes them.", "At a charge of −1 the defect can capture a hole from the valence-band top, which frees 1.95 eV. The atoms then move, by 15.9 amu^½ Å in mass-weighted distance, and give 0.95 eV to phonons, so the emission peaks at 1.00 eV. Of that relaxation, 0.15 eV is the correction for the cell's size, mostly for the ions' polarisation beyond it. The motion and its forces are only those within the cell. By the forces that set off that motion, the phonons' mean energy is 21 meV, and so the Huang–Rhys factor is 44. That makes the band 0.34 eV wide at half its height in the cold, and 0.54 eV at 300 K. The two states' parabolas cross 0.27 eV up, which is the classical barrier to capture without light. Any error in HSE06's gap passes into these energies. This capture is at the level (0/−1), 1.95 eV above the valence-band top and 1.03 eV below the conduction-band bottom. That isn't among the levels above, since the state at a charge of 0 misses being stable by 0.29 eV where it comes nearest. In that state, with one unpaired electron and 40% of the atoms' spin on one Hg, it has 3 Mg at 2.11 Å, where S had 3 Mg at 2.45 Å and 1 Hg at 2.57 Å (of which 1 Hg is now 3.07 Å away), and lies 0.6 Å off the site. Stiff modes rule the phonons' mean energy, and far softer ones the atoms' motion, so that Huang–Rhys factor can't be trusted. The hole is taken from its band's edge, though by this method it first traps itself in this crystal, by 0.22 eV, which would lower the zero-phonon line by as much. In our tests in GaN, this method's emission peaks were 0.15 to 0.9 eV too low.", "F₂ is taken as no richer than at 1000 K and 1 bar, and all else is at 0 K. With the Fermi level less than 0.25 eV above the valence-band top its energy is below zero, so it would form until it had pushed the Fermi level back.", "Only the nearest neighbours are listed, so longer bonds may be left out. HSE06 often makes so wide a gap too narrow, by a few tenths of an eV or, in the widest, by over 2 eV, so levels may lie further from one edge or both than is given, and one just inside the true gap may be missed. The edges' error also passes into the formation energies of charged states, and of those with a shallow or localised carrier.", "Another form of this crystal is 4 meV per atom lower, so this one may be unstable to a distortion that this supercell can't hold."], "on_the_method": {"known_error": "Twenty donors' levels were 0.15 eV from measured ones on average, but the seven deeper than 0.1 eV were 0.4 off and the worst 1.4; formation energies were 0.5 eV off for Schottky and Frenkel pairs, nearly all in halides, and a like calculation of neutral oxygen vacancies was 0.8 eV off."}}, "run_times": {"this_property": ["Our DFT code, r²SCAN single point (8 atoms, 54 k-points): 3 s on 4 vCPUs (AMD EPYC 9R45).", "Our DFT code, HSE06 single point with band energies (8 atoms, 54 k-points, bands at 2 k-points): 20 s on 16 vCPUs (AMD EPYC).", "Our DFT code, r²SCAN single point with band energies (8 atoms, 5×5×5 k-mesh, bands at 4 k-points): 5 s on 4 vCPUs (Intel Xeon 6975P-C).", "Our DFT code, r²SCAN DFPT Γ-point phonons, permittivity and Born charges with their ground state (8 atoms, 5×5×5 k-mesh, further k-points of its own for the field's response): 23 s on 16 vCPUs (AMD EPYC).", "pydefect, finite-size charge corrections, 15 runs: 2 s each on 4 vCPUs, summing to 30 s.", "Its runs, timed or not, include those on the perfect crystal, and any on an element, but not those behind its hull of competing phases."]}}